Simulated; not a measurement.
{"formula": "Ti6In2O", "space_group": "Fm-3m", "property": "band gap under pressure", "method": {"name": "r²SCAN, from cells of slightly less and more volume with the shape and atoms relaxed, at 0 K", "program": "dft", "known_error": "In our tests of r²SCAN on nine mostly stiff crystals without moments, the gap's dE/d ln V was on average 1.0 eV from the measured one and its dE/dP 7 meV per GPa, though a soft crystal's error per GPa can be many times that."}, "notes": ["The remaining notes are on the crystal's structure and ground state.", "In an intermetallic compound, boride, carbide or silicide of a transition metal, the gap in r²SCAN can be too wide as well as too narrow."], "caution": "Some of these results are doubtful; see the notes after them.", "structure": {"cell": {"a": 8.329}, "sites": [["Ti", "24e", 0.2599, 0, 0], ["In", "8c", 0.25, 0.25, 0.25], ["O", "4a", 0, 0, 0]], "relaxed_in": "r²SCAN", "starting_structure": "a calculated one from the Alexandria database"}, "values": {"gap_slope_with_pressure_meV_per_GPa": -0.7, "gap_slope_with_log_volume_eV": 0.1, "least_direct_gap_slope_with_log_volume_eV": -0.08, "hydrostatic_bulk_modulus_GPa": 136}, "ground_state": {"method": "r²SCAN", "program": "dft", "energy_above_hull_meV_per_atom": 29, "band_gap_eV": 0.16, "magnetic_order": "none"}, "notes_on_the_results": {"notes": ["With 1% less and more volume (steps of 0.01 in ln V), and the shape and atoms relaxed, the pressure changes by +1.38 and −1.33 GPa, which is a bulk modulus of 136 GPa.", "The r²SCAN gap changes by −1 meV when squeezed and by +1 meV when stretched, so dE/d ln V is 0.10 eV and dE/dP is −0.7 meV per GPa.", "The least direct gap changes by +1 meV when squeezed and by −1 meV when stretched, so its dE/d ln V is −0.08 eV and its dE/dP is 0.6 meV per GPa.", "A slope of under 1 eV in the volume is within the method's error, so even its sign is unsure.", "The remaining notes are on the crystal's structure and ground state.", "The crystal lies 29 meV per atom above another structure of this formula, one from OQMD in space group C2/m."]}, "run_times": {"this_property": ["r²SCAN relaxation in a fixed cell, 3 runs (9 atoms, 7×7×7 k-mesh, 3 steps): 15 to 19 s each on 4 vCPUs (Intel Xeon), summing to 51 s.", "r²SCAN single point with band energies, 3 runs (9 atoms, 6×6×6 k-mesh, bands at 52 k-points): 13 s each on 4 vCPUs (Intel Xeon), summing to 39 s.", "Together these used 6.0 vCPU-minutes."]}}